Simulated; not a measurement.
{"formula": "Mg8Pt", "space_group": "I4/mmm", "property": "orbital make-up of the electronic states", "method": {"name": "r²SCAN, with Löwdin's projections of the states", "program": "our DFT code", "known_error": "In our tests on 61 crystals, our DFT code and VASP agreed within 0.05 eV on a centre and 1 point on a share nine times in ten, but another choice of orbitals often changes a share by 10 to 60% of itself, and typically moves a centre by 0.1 eV, or by 0.3 for an early metal's d and 0.7 for a metal's p."}, "notes": ["Our DFT code projects the states on free atoms' orbitals, made orthogonal by Löwdin's method, and our own script averages over energy, so counts and shares are approximate.", "A shell's centre is the mean energy of the middle 80% of its filled states, over all its element's atoms, and its marks are the means around their 10% and 90% points. Its count includes its share of the bonds, so a formally empty shell has one too.", "Energies are from the Fermi level, and states are counted down to −12 eV. A shell may have gaps between its marks, so its centre is a mean and needn't be a level. Weight in a distant band can pull a mark far out, and the centre too.", "Densities of states are of both spins, and are converged to about 5%, except beside narrow peaks and in dips. Those at the Fermi level are averaged over about 0.1 eV, so beside a steep edge they take in its tail.", "These states are calculated without spin–orbit coupling, which would split Pt 5d."], "caution": "Some of these results are doubtful; see the notes after them.", "structure": {"cell": {"a": 9.784, "c": 3.806}, "sites": [["Mg", "8h", 0.3484, 0.3484, 0], ["Mg", "8i", 0.3284, 0, 0], ["Pt", "2a", 0, 0, 0]], "relaxed_in": "r²SCAN", "starting_structure": "a calculated one from the Alexandria database"}, "values": {"filled_shells": {"Pt 5d": {"electrons_per_atom": 9.5, "centre_eV": -3.29, "lower_mark_eV": -4.2, "upper_mark_eV": -2.1}}, "states_at_the_fermi_level_per_eV_per_atom": 0.32, "mean_states_per_eV_per_atom_in_ranges_from_the_fermi_level": {"−1.5 to 0 eV": 0.35, "−0.3 to 0 eV": 0.32, "0 to 0.3 eV": 0.31, "0 to 1.5 eV": 0.35}, "shares_at_the_fermi_level_percent": {"Pt 5d": 5, "the rest": 95}, "states_at_the_fermi_level_per_eV_per_atom_of_its_element": {"Pt 5d": 0.14}}, "ground_state": {"method": "r²SCAN", "program": "our DFT code", "energy_above_hull_meV_per_atom": 68, "magnetic_order": "none"}, "notes_on_the_results": {"notes": ["Within 1.5 eV of the Fermi level the density of states, per eV and atom and averaged over about 0.1 eV, is highest (0.45) at the upper end of that range. Within 1.5 eV of the Fermi level it is lowest (0.31) at +0.20 eV.", "The rest of the states lies in shells that aren't named, such as most elements' outer s, or in no orbital, as between the atoms. At the Fermi level it is so large that the named shells are a poor description. Most metals' empty p shells aren't projected on, so their neighbours' counts and shares take in part of that weight."]}, "run_times": {"this_property": ["Our DFT code, r²SCAN single point with density of states (9 atoms, 10×10×10 k-mesh, 19×19×19 k-mesh for the density of states): 70 s on 16 vCPUs (Intel Xeon)."]}}